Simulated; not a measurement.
{"material": "amorphous Dy₁O₀.₉₁N₀.₃₉ on 4H-SiC", "family": "amorphous insulators on GaN and silicon carbide", "design": {"channel": "4H-SiC", "host": "Dy", "guest": null, "share": 0.4, "nitrogen": 0.3}, "what": "one cell of amorphous Dy₁O₀.₉₁N₀.₃₉", "formula": "Dy43N17O39", "method": "Quenched from the melt with the learned potential PET-MAD, which also gave the vibrations, and relaxed with its cell in r²SCAN (our DFT code). The gap with vibrations is from one snapshot, so its difference from the gap at rest is noisy. A gap is at Γ. It passes over one filled level for every 20 anions, and up to as many empty ones that are spread over fewer than ten atoms. The optical permittivity is from r²SCAN in VASP.", "check_against_measurements": {"summary": "Barriers for holes were compared with 18 photoemission values from three groups, mostly of simple oxides on GaN. A change of insulator within one group's values was 0.63 eV off, against 1.03 eV for predicting no change, but among the metal oxides alone it was hardly better than predicting no change. Barriers for electrons failed the same check (1.6 eV off, no better than no change), and oxynitrides, the interface's own dipole and the other properties are unchecked.", "properties": {"barrier for holes": {"bar": "missed, with an error in a change of 0.63 eV, where 0.5 was allowed and predicting no change gives 1.03", "least_change_taken_as_resolved": "0.65 eV"}}, "failed": {"barrier for electrons": "an error in a change of 1.63 eV, against a bar of 0.50 and 1.60 for predicting no change"}}, "known_limit": "Against 12 measured cases on GaN and SiC, ten of this method's conduction edges were within about 0.8 eV, as often high as low. MgO's was about 3 eV too low, and that of an oxide of Al and Ti 1.5 eV too high. So a change in the barrier for electrons between insulators was no better than predicting none. Where our DFT code holds a lanthanide's 4f shell in the core, it uses pslibrary's PAW files with an added f projector. That projector was set by agreement with VASP, so a repeat in VASP isn't wholly independent.", "caveats": ["The learned potential treated Dy as Y. DFT has Dy with its 4f shell in the core, so the edges leave out any 4f levels.", "By our own rule, a cell is partly crystallised if its cations' strongest Bragg peak is over half a perfect crystal's. Glassy ones have 0.15 to 0.4 of it, and some lie between.", "The hybrid's gaps of these glasses can miss those of real films by about 2 eV either way. Silica's is 9.9 eV against a measured 8.9 (Afanas'ev and Stesmans, 2000), and MgO's barriers on GaN are 2.3 eV for holes and 0.1 for electrons, against a measured 1.2 and 2.8 (Supardan and colleagues, 2019)."], "quench_ps": 13.8, "partly_crystallised": false, "density_g_cm3": 8.14, "optical_permittivity_zz": 4.595, "gap_ev": {"r2scan": 2.366, "hse06": 3.045, "dielectric_dependent_pbe0": 3.524, "dielectric_dependent_pbe0_with_vibrations": 3.463}, "cations": {"Dy": {"anions_around": 5.465, "median_bond_angstrom": 2.282}}, "largest_force_left_ev_angstrom": 0.134, "structure_from_learned_potential": {"lattice_angstrom": [[11.823, 0.0, 0.0], [0.0, 11.823, 0.0], [0.0, 0.0, 11.823]], "sites_fractional": [["Dy", 0.7005, 0.3815, 0.5433], ["O", 0.9946, 0.3798, 0.8131], ["N", 0.2861, 0.2011, 0.9673], ["Dy", 0.1881, 0.0676, 0.0809], ["Dy", 0.9256, 0.0137, 0.9235], ["Dy", 0.8375, 0.6429, 0.6054], ["Dy", 0.1749, 0.0644, 0.6588], ["Dy", 0.4235, 0.3905, 0.322], ["O", 0.0232, 0.3049, 0.4472], ["N", 0.5561, 0.981, 0.0064], ["N", 0.3532, 0.9091, 0.255], ["Dy", 0.1812, 0.6658, 0.6188], ["N", 0.268, 0.3944, 0.2142], ["Dy", 0.8499, 0.5974, 0.1344], ["N", 0.3764, 0.6852, 0.6512], ["Dy", 0.909, 0.2115, 0.1173], ["Dy", 0.8928, 0.4116, 0.3483], ["N", 0.2049, 0.107, 0.2669], ["Dy", 0.0623, 0.7699, 0.101], ["Dy", 0.3464, 0.368, 0.0395], ["O", 0.7442, 0.4939, 0.2571], ["O", 0.1822, 0.6703, 0.2105], ["Dy", 0.7973, 0.6919, 0.8806], ["O", 0.9797, 0.5634, 0.2788], ["Dy", 0.4731, 0.0906, 0.6191], ["Dy", 0.1281, 0.2695, 0.8841], ["Dy", 0.5536, 0.6533, 0.5893], ["O", 0.316, 0.0258, 0.501], ["Dy", 0.5179, 0.3582, 0.8191], ["Dy", 0.3576, 0.6639, 0.8329], ["Dy", 0.6381, 0.3928, 0.1262], ["O", 0.1754, 0.4288, 0.9732], ["Dy", 0.606, 0.8843, 0.8061], ["O", 0.2963, 0.9518, 0.9837], ["Dy", 0.3773, 0.8444, 0.5454], ["Dy", 0.9034, 0.9499, 0.2202], ["O", 0.5471, 0.8972, 0.6223], ["Dy", 0.919, 0.1458, 0.4712], ["O", 0.5407, 0.2842, 0.9885], ["N", 0.8939, 0.5844, 0.7766], ["Dy", 0.6747, 0.1492, 0.3082], ["N", 0.7199, 0.5289, 0.9934], ["O", 0.675, 0.7032, 0.7327], ["N", 0.6813, 0.3503, 0.7294], ["O", 0.3436, 0.012, 0.7274], ["Dy", 0.753, 0.1636, 0.7278], ["Dy", 0.063, 0.5501, 0.8655], ["O", 0.7612, 0.2688, 0.4104], ["O", 0.1774, 0.6789, 0.8022], ["N", 0.2251, 0.7655, 0.4504], ["Dy", 0.5439, 0.6087, 0.0245], ["Dy", 0.8132, 0.4062, 0.8537], ["Dy", 0.1173, 0.4956, 0.1479], ["O", 0.728, 0.2375, 0.149], ["O", 0.0349, 0.947, 0.0667], ["Dy", 0.4005, 0.076, 0.8939], ["Dy", 0.1691, 0.9558, 0.3801], ["O", 0.9023, 0.123, 0.283], ["O", 0.0347, 0.9952, 0.7666], ["O", 0.0403, 0.8481, 0.287], ["O", 0.5828, 0.0829, 0.7804], ["N", 0.5067, 0.5098, 0.1953], ["O", 0.0407, 0.1585, 0.9993], ["O", 0.1576, 0.4871, 0.6059], ["O", 0.5557, 0.0686, 0.4446], ["O", 0.5575, 0.7452, 0.1675], ["Dy", 0.3399, 0.731, 0.3005], ["O", 0.8749, 0.2417, 0.6212], ["Dy", 0.6118, 0.617, 0.3206], ["Dy", 0.6849, 0.8784, 0.1229], ["O", 0.4262, 0.2649, 0.6848], ["Dy", 0.2838, 0.3487, 0.6051], ["N", 0.0522, 0.0153, 0.521], ["Dy", 0.1591, 0.2765, 0.3179], ["O", 0.9942, 0.7368, 0.5591], ["N", 0.8456, 0.7821, 0.123], ["O", 0.7924, 0.8893, 0.842], ["Dy", 0.4255, 0.8719, 0.0776], ["O", 0.7079, 0.7205, 0.4817], ["O", 0.8063, 0.0302, 0.0769], ["Dy", 0.0591, 0.6963, 0.3774], ["O", 0.4919, 0.7619, 0.9206], ["O", 0.56, 0.4981, 0.4703], ["O", 0.7978, 0.0037, 0.5632], ["N", 0.4298, 0.5046, 0.9078], ["Dy", 0.3895, 0.0874, 0.3289], ["N", 0.8176, 0.1928, 0.8965], ["N", 0.8557, 0.4803, 0.5238], ["Dy", 0.6641, 0.9057, 0.4715], ["O", 0.5107, 0.2356, 0.2667], ["N", 0.004, 0.609, 0.0275], ["Dy", 0.6649, 0.1379, 0.9949], ["O", 0.1606, 0.2455, 0.6906], ["O", 0.7179, 0.9546, 0.2938], ["Dy", 0.9941, 0.3822, 0.6212], ["O", 0.4869, 0.7412, 0.4283], ["O", 0.006, 0.3449, 0.2], ["Dy", 0.9461, 0.9114, 0.6297], ["O", 0.311, 0.2886, 0.4397]]}, "structure_after_r2scan": {"lattice_angstrom": [[12.023, -0.359, -0.116], [-0.359, 11.575, -0.325], [-0.116, -0.325, 11.527]], "sites_fractional": [["Dy", 0.6948, 0.3617, 0.5277], ["O", 0.9926, 0.3765, 0.8223], ["N", 0.27, 0.2156, 0.0014], ["Dy", 0.1644, 0.087, 0.095], ["Dy", 0.9208, 0.0194, 0.9057], ["Dy", 0.8215, 0.6348, 0.6063], ["Dy", 0.1812, 0.0752, 0.66], ["Dy", 0.4384, 0.4149, 0.3531], ["O", 0.0199, 0.3078, 0.4383], ["N", 0.5319, 0.0026, 0.0589], ["N", 0.3614, 0.9304, 0.3032], ["Dy", 0.2069, 0.6718, 0.636], ["N", 0.2666, 0.4646, 0.2371], ["Dy", 0.8537, 0.5882, 0.1201], ["N", 0.3696, 0.5923, 0.6726], ["Dy", 0.8999, 0.2003, 0.1198], ["Dy", 0.8919, 0.4149, 0.3431], ["N", 0.2122, 0.1349, 0.2823], ["Dy", 0.1415, 0.7899, 0.0034], ["Dy", 0.3446, 0.3939, 0.0557], ["O", 0.7469, 0.4925, 0.2529], ["O", 0.289, 0.709, 0.0826], ["Dy", 0.7979, 0.7011, 0.8788], ["O", 0.9845, 0.5723, 0.2787], ["Dy", 0.4645, 0.102, 0.6494], ["Dy", 0.1256, 0.2751, 0.8873], ["Dy", 0.5305, 0.6478, 0.5874], ["O", 0.3171, 0.0396, 0.5232], ["Dy", 0.5363, 0.3709, 0.8282], ["Dy", 0.3641, 0.6467, 0.8675], ["Dy", 0.6287, 0.3806, 0.128], ["O", 0.184, 0.4483, 0.9686], ["Dy", 0.6086, 0.8624, 0.7844], ["O", 0.2711, 0.9566, 0.0199], ["Dy", 0.3783, 0.851, 0.4678], ["Dy", 0.911, 0.909, 0.1752], ["O", 0.5271, 0.8528, 0.6089], ["Dy", 0.9245, 0.1314, 0.4503], ["O", 0.5294, 0.2602, 0.9763], ["N", 0.8858, 0.579, 0.7787], ["Dy", 0.6505, 0.1401, 0.3005], ["N", 0.7148, 0.4917, 0.9902], ["O", 0.6683, 0.6837, 0.7247], ["N", 0.6856, 0.3272, 0.7142], ["O", 0.3364, 0.0416, 0.7632], ["Dy", 0.756, 0.1497, 0.7103], ["Dy", 0.0571, 0.556, 0.8496], ["O", 0.7751, 0.2473, 0.3924], ["O", 0.1862, 0.7095, 0.8299], ["N", 0.2157, 0.755, 0.4607], ["Dy", 0.5729, 0.6197, 0.0339], ["Dy", 0.8146, 0.3947, 0.85], ["Dy", 0.1066, 0.5082, 0.138], ["O", 0.7197, 0.2256, 0.1463], ["O", 0.0245, 0.9281, 0.035], ["Dy", 0.3906, 0.0936, 0.9399], ["Dy", 0.1626, 0.9679, 0.3683], ["O", 0.9485, 0.0857, 0.2523], ["O", 0.045, 0.0036, 0.7677], ["O", 0.0491, 0.8428, 0.2698], ["O", 0.5936, 0.0568, 0.784], ["N", 0.5043, 0.5097, 0.1951], ["O", 0.0294, 0.1621, 0.9995], ["O", 0.1375, 0.5018, 0.6495], ["O", 0.5581, 0.0806, 0.4713], ["O", 0.5297, 0.7492, 0.1819], ["Dy", 0.3627, 0.643, 0.244], ["O", 0.8976, 0.215, 0.6196], ["Dy", 0.6295, 0.6286, 0.3207], ["Dy", 0.6582, 0.8889, 0.1305], ["O", 0.4259, 0.2813, 0.6983], ["Dy", 0.2935, 0.3906, 0.6373], ["N", 0.0524, 0.0097, 0.514], ["Dy", 0.1651, 0.3098, 0.329], ["O", 0.9736, 0.7375, 0.5696], ["N", 0.7699, 0.7432, 0.0911], ["O", 0.8041, 0.88, 0.8051], ["Dy", 0.3978, 0.8806, 0.1233], ["O", 0.7063, 0.729, 0.4739], ["O", 0.7975, 0.0094, 0.0589], ["Dy", 0.0435, 0.7161, 0.3977], ["O", 0.5167, 0.7581, 0.9114], ["O", 0.5775, 0.4934, 0.4705], ["O", 0.7985, 0.0001, 0.5635], ["N", 0.4453, 0.5023, 0.9332], ["Dy", 0.3819, 0.1193, 0.3614], ["N", 0.8173, 0.1848, 0.8888], ["N", 0.8491, 0.4678, 0.5225], ["Dy", 0.662, 0.9129, 0.4756], ["O", 0.5113, 0.2579, 0.2951], ["N", 0.0162, 0.6343, 0.0243], ["Dy", 0.6606, 0.126, 0.979], ["O", 0.1692, 0.2593, 0.6997], ["O", 0.7132, 0.96, 0.3014], ["Dy", 0.9883, 0.378, 0.6206], ["O", 0.4665, 0.6862, 0.4074], ["O", 0.0082, 0.3511, 0.19], ["Dy", 0.9435, 0.9144, 0.6309], ["O", 0.3092, 0.3273, 0.4571]]}, "run_times": ["r²SCAN and HSE06 on the channel's crystal in our DFT code (8 atoms): 8 s on 16 vCPUs (Intel Xeon).", "melt, quench and vibrations of the glass with PET-MAD, 6 runs (99 atoms): 1,450 to 2,124 s each on 4 vCPUs (AMD EPYC).", "r²SCAN relaxation of the glass in our DFT code, 6 runs (99 atoms): 302 to 860 s each on 16 vCPUs (Intel Xeon).", "levels of the glass in our DFT code, once with HSE06 and twice with dielectric-dependent PBE0, 6 runs (99 atoms): 347 to 723 s each on 16 vCPUs (Intel Xeon).", "melt and quench of the insulator on the channel with PET-MAD, 10 runs (273 atoms): 664 to 1,235 s each on 16 vCPUs (AMD EPYC, Intel Xeon).", "r²SCAN relaxation of the stack in our DFT code, 10 runs (369 atoms): 326 to 943 s each on 16 vCPUs (Intel Xeon)."]}